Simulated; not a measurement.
{"formula": "NpIr2Si2", "space_group": "P4/nmm", "property": "orbital make-up of the electronic states", "method": {"name": "r²SCAN, with Löwdin's projections of the states", "program": "our DFT code", "known_error": "In our tests on 61 crystals, our DFT code and VASP agreed within 0.05 eV on a centre and 1 point on a share nine times in ten, but another choice of orbitals often changes a share by 10 to 60% of itself, and typically moves a centre by 0.1 eV, or by 0.3 for an early metal's d and 0.7 for a metal's p."}, "notes": ["Our DFT code projects the states on free atoms' orbitals, made orthogonal by Löwdin's method, and our own script averages over energy, so counts and shares are approximate.", "A shell's centre is the mean energy of the middle 80% of its filled states, over all its element's atoms, and its marks are the means around their 10% and 90% points. Its count includes its share of the bonds, so a formally empty shell has one too.", "Energies are from the Fermi level, and states are counted down to −12 eV, or −17 for Np 6d and Si 3p. A shell may have gaps between its marks, so its centre is a mean and needn't be a level. Weight in a distant band can pull a mark far out, and the centre too.", "In reality the 5f states of Np are much changed by spin–orbit coupling and by correlation, which are left out, so their figures are only a rough guide.", "Densities of states are of both spins, and are converged to about 5%, except beside narrow peaks and in dips. Those at the Fermi level are averaged over about 0.1 eV, so beside a steep edge they take in its tail.", "The rest of the states lies in shells that aren't named, such as most elements' outer s, or in no orbital, as between the atoms. Most metals' empty p shells aren't projected on, so their neighbours' counts and shares take in part of that weight.", "The d shell of Np is wide enough to take in part of the neighbours' states, so its weight in the filled states and at the Fermi level can be too high.", "These states are calculated without spin–orbit coupling, which would split Ir 5d.", "The remaining notes are on the crystal's structure and ground state.", "A real form can lie above another if it is made at high pressure or temperature. DFT can also misrank two forms, as r²SCAN puts rutile above anatase, and hcp Co above bcc.", "A partly filled 5f shell has several states in r²SCAN, and a calculation can end in one that is up to 0.1 eV per atom above the lowest, with another gap and another ranking of the magnetic orders. In our tests, r²SCAN's volumes for metals with moments on uranium, plutonium or americium ran from 6% too small to 15% too large.", "The ground state's moments on neptunium are the spins alone, without the orbital moments that spin–orbit coupling brings. The real moments on neptunium, and their order, may be quite different, and in many such metals they vanish.", "DFT can miss strong correlation in the 5f bands of neptunium, so the real states at the Fermi level may be quite different.", "r²SCAN can give a metal moments that are too large, or that the real one lacks, and can choose the wrong order."], "caution": "The crystal's structure or ground state is in some doubt; see the notes after the results.", "structure": {"origin_choice": 2, "cell": {"a": 4.143, "c": 9.844}, "sites": [["Np", "2c", 0.25, 0.25, 0.2563], ["Ir", "2a", 0.75, 0.25, 0], ["Ir", "2c", 0.25, 0.25, 0.6277], ["Si", "2b", 0.75, 0.25, 0.5], ["Si", "2c", 0.25, 0.25, 0.8699]], "relaxed_in": "r²SCAN", "starting_structure": "a calculated one from the Materials Project"}, "values": {"filled_shells": {"Np 6d": {"electrons_per_atom": 2.5, "centre_eV": -3.41, "lower_mark_eV": -8.8, "upper_mark_eV": -0.4}, "Np 5f": {"electrons_per_atom": 4.1, "centre_eV": -0.85, "lower_mark_eV": -2.2, "upper_mark_eV": -0.4}, "Ir 5d": {"electrons_per_atom": 8.0, "centre_eV": -3.55, "lower_mark_eV": -6.1, "upper_mark_eV": -1.5}, "Si 3p": {"electrons_per_atom": 2.7, "centre_eV": -4.26, "lower_mark_eV": -7.1, "upper_mark_eV": -0.9}}, "states_at_the_fermi_level_per_eV_per_atom": 0.49, "mean_states_per_eV_per_atom_in_ranges_from_the_fermi_level": {"−1.5 to 0 eV": 0.96, "−0.3 to 0 eV": 0.57, "0 to 0.3 eV": 0.46, "0 to 1.5 eV": 0.75}, "shares_at_the_fermi_level_percent": {"Ir 5d": 24, "Np 5f": 24, "Np 6d": 22, "Si 3p": 21, "the rest": 9}, "states_at_the_fermi_level_per_eV_per_atom_of_its_element": {"Np 6d": 0.54, "Np 5f": 0.59, "Ir 5d": 0.3, "Si 3p": 0.26}}, "ground_state": {"method": "r²SCAN", "program": "our DFT code", "energy_above_hull_meV_per_atom": 10, "magnetic_order": "antiferromagnetic"}, "notes_on_the_results": {"notes": ["Within 1.5 eV of the Fermi level the density of states, per eV and atom and averaged over about 0.1 eV, is highest (1.73) at +1.35 eV. Within 1.5 eV of the Fermi level it is lowest (0.41) at +0.30 eV.", "The remaining notes are on the crystal's structure and ground state.", "The crystal lies 10 meV per atom above another structure of this formula, one built by analogy with a form of UIr₂Si₂, in space group I4/mmm.", "In its magnetic order, a distortion strains the crystal by up to 1.1% and shifts atoms by up to 0.02 Å, which is averaged out in the structure that is given."]}, "run_times": {"this_property": ["Our DFT code, r²SCAN single point with density of states (20 atoms, 180 k-points, 896-point k-mesh for the density of states, spin-polarised): 2.9 min on 16 vCPUs (AMD EPYC)."]}}